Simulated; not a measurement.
{"formula": "Sr2CaWO6", "space_group": "P2_1/c", "property": "the gap in a hybrid whose share of exact exchange follows the crystal's screening", "method": {"name": "a dielectric-dependent hybrid, starting from the crystal as relaxed in r²SCAN", "program": "dft", "run_in": "DD-r²SCANH with spin–orbit coupling", "in_general": "DD-r²SCANH is r²SCAN with a share 1/ε∞ of exact exchange at every range. Elements beyond Ni bring spin–orbit coupling, except beside some lanthanides. Zero-point motion, narrowing wide gaps by up to 1 eV, is omitted. Allowing for both, over 39 solids (Riemelmoser et al., 2026, Nat. Commun. 17, 8323) its mean error was 0.1 eV for gaps under 4.5 eV and 0.4 above. HSE06 rivals it only below 2 eV. The DFT code gives the permittivity and the levels, and our own scripts find the band edges among them.", "caveats": ["This hybrid has no fitted number, but its authors chose r²SCAN as its base by agreement with measured band gaps, and this crystal may have been among those compared."]}, "notes": ["The DFT code calculated the crystal as relaxed in r²SCAN, with no atom moved, in the dielectric-dependent hybrid DD-r²SCANH, which here is r²SCAN with 25.1% exact exchange at every range."], "values": {"band_gap_by_DD-r²SCANH_in_eV": 5.64, "excess_of_the_least_direct_gap_over_the_band_gap_by_DD-r²SCANH_in_eV": 0.04, "electronic_permittivity_by_r²SCAN": 3.98}, "structure": {"cell": {"a": 5.759, "b": 5.876, "c": 10.026, "beta": 125.22}, "sites": [["Sr", "4e", 0.2391, 0.0426, 0.7485], ["Ca", "2a", 0, 0, 0], ["W", "2d", 0.5, 0, 0.5], ["O", "4e", 0.1918, 0.1874, 0.4602], ["O", "4e", 0.2691, 0.7325, 0.4524], ["O", "4e", 0.3557, 0.0271, 0.2733]], "relaxed_in": "r²SCAN", "starting_structure": "a measured one from the Crystallography Open Database"}, "notes_on_the_results": {"notes": ["That share is the inverse of the electronic permittivity, which by perturbation theory in r²SCAN is 3.98, the mean of the principal values 3.94, 3.99 and 4.01.", "Band gap in DD-r²SCANH, with spin–orbit coupling: 5.64 eV, indirect, from a point near k = (0.02, 0.37, 0.22) to Γ. The least direct gap is 5.69 eV, at Γ. Without the coupling the band gap is 5.69 eV. The change that the coupling makes was found on a coarser k-mesh. Here k is in the reciprocal axes of the conventional cell."]}, "run_times": {"this_calculation": ["r²SCAN DFPT permittivity and Born charges with their ground state (20 atoms, 36 k-points, further k-points of its own for the field's response): 23 s on 16 vCPUs (AMD EPYC).", "r²SCAN-based global hybrid single point with band energies, 2 runs (20 atoms): 95 s (24 k-points, bands at 8 k-points) and 4.0 min (18 k-points, bands at 10 k-points) on 16 vCPUs (AMD EPYC).", "r²SCAN+SOC single point with band energies (20 atoms, 24 k-points, with a search for the band edges over many further k-points): 23 s on 16 vCPUs (AMD EPYC).", "r²SCAN-based global hybrid+SOC single point with band energies (20 atoms, 18 k-points, bands at 2 k-points): 4.0 min on 32 vCPUs (Intel Xeon).", "Together these used 3.8 vCPU-hours."]}}